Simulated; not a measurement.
{"formula": "InCl", "space_group": "Cmcm", "property": "orbital make-up of the electronic states", "method": {"name": "r²SCAN+rVV10, with Löwdin's projections of the states", "program": "our DFT code", "known_error": "In our tests on 61 crystals, our DFT code and VASP agreed within 0.05 eV on a centre and 1 point on a share nine times in ten, but another choice of orbitals often changes a share by 10 to 60% of itself, and typically moves a centre by 0.1 eV, or by 0.3 for an early metal's d and 0.7 for a metal's p."}, "notes": ["Our DFT code projects the states on free atoms' orbitals, made orthogonal by Löwdin's method, and our own script averages over energy, so counts and shares are approximate.", "A shell's centre is the mean energy of the middle 80% of its filled states, over all its element's atoms, and its marks are the means around their 10% and 90% points. Its count includes its share of the bonds, so a formally empty shell has one too.", "Energies are from the valence-band top, and states are counted down to −17 eV. A shell may have gaps between its marks, so its centre is a mean and needn't be a level. Weight in a distant band can pull a mark far out, and the centre too.", "The shares of the highest filled and the lowest empty state are means over any states that are degenerate with them. Those within 0.3 eV can differ, since a flatter band nearby can outweigh that state.", "The rest of the states lies in shells that aren't named, such as most elements' outer s, or in no orbital, as between the atoms.", "These states are calculated without spin–orbit coupling, which would split In 5p.", "The remaining notes are on the crystal's structure and ground state.", "The gap of a halide in r²SCAN+rVV10 is typically 25 to 35% too narrow, by our tests."], "values": {"filled_shells": {"In 5s": {"electrons_per_atom": 1.7, "centre_eV": -3.43, "lower_mark_eV": -6.3, "upper_mark_eV": -0.9}, "In 5p": {"electrons_per_atom": 1.0, "centre_eV": null, "lower_mark_eV": null, "upper_mark_eV": -1.9}, "Cl 3p": {"electrons_per_atom": 5.4, "centre_eV": -4.05, "lower_mark_eV": -5.7, "upper_mark_eV": -2.3}}, "shares_within_0.3_eV_of_the_valence_band_top_percent": {"In 5s": 68, "Cl 3p": 26, "In 5p": 5, "the rest": 2}, "shares_within_0.3_eV_of_the_conduction_band_bottom_percent": {"In 5p": 78, "Cl 3p": 5, "In 5s": 2, "the rest": 14}, "shares_of_the_highest_filled_state_percent": {"In 5s": 71, "Cl 3p": 28, "the rest": 1}, "shares_of_the_lowest_empty_state_percent": {"In 5p": 81, "Cl 3p": 4, "the rest": 15}}, "structure": {"cell": {"a": 4.187, "b": 12.122, "c": 4.434}, "sites": [["In", "4c", 0, 0.1075, 0.25], ["Cl", "4c", 0, 0.3395, 0.25]], "relaxed_in": "r²SCAN+rVV10", "starting_structure": "a calculated one from the Materials Project"}, "ground_state": {"method": "r²SCAN+rVV10", "program": "our DFT code", "energy_above_hull_meV_per_atom": 7, "magnetic_order": "none"}, "notes_on_the_results": {"notes": ["Part of In 5p lies far down, among the s bands, which pull its lower mark down to −16.2 eV, and can pull its centre too, which comes out at −5.59 eV, so neither is given as a value.", "The remaining notes are on the crystal's structure and ground state.", "The crystal's relaxation began in space group Cmc2_1 with 4 atoms in the primitive cell, and ended within 0.03 Å of the higher symmetry of space group Cmcm."]}, "run_times": {"this_property": ["Our DFT code, r²SCAN+rVV10 single point with density of states (4 atoms, 294 k-points, 2,548-point k-mesh for the density of states): 12 s on 16 vCPUs (AMD EPYC)."]}}